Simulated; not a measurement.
{"formula": "Al2MoF9", "space_group": "P-3m1", "property": "infrared spectrum", "method": {"name": "r²SCAN+U (U = 2.7 eV on Mo), from the harmonic vibrations at Γ and the Born charges, with those charges from Berry phases, and with the electronic permittivity in HSE06", "program": "dft", "known_error": "In our tests of r²SCAN on 200 measured infrared and Raman lines of 41 crystals, half of the frequencies were within 1.6% and nine in ten within 7%, soft ones worst, but no intensity was compared with a measurement; none of those tests was on a magnet."}, "notes": ["In our tests HSE06's electronic permittivity was 5% below the measured one in MnO, and 7 to 25% below PBEsol+U's in four oxides.", "By symmetry, the optical modes are 3A1g + 4Eg, seen in Raman spectra alone; 5A2u + 7Eu, seen in infrared spectra alone; and 2A1u + A2g, seen in neither.", "Only a few kinds of bond are examined in naming a mode's motion, so it may also stretch others.", "The magnetic order has less symmetry than the atoms, and the modes are averaged over its domains, so any splitting that it causes is left out.", "The lines are at their harmonic, transverse frequencies. Stability away from Γ wasn't calculated. Intensities are areas, averaged over directions and for a mole of the formula as it's written. A relative one has the largest as 100, and is null where symmetry forbids the line. Brackets give the direction of the field that is absorbed. Only the main shares of the kinetic energy are given.", "The remaining notes are on the crystal's structure and ground state.", "The gap in r²SCAN+U may be too narrow, but a U on Mo or W can also open a gap in a crystal that is really a metal.", "r²SCAN+U can choose the wrong magnetic order, or give one to a crystal that really has none."], "structure": {"cell": {"a": 5.275, "c": 6.665}, "sites": [["Al", "2d", "1/3", "2/3", 0.3507], ["Mo", "1a", 0, 0, 0], ["F", "3f", 0.5, 0, 0.5], ["F", "6i", 0.1753, 0.8247, 0.1913]], "relaxed_in": "r²SCAN+U (U = 2.7 eV on Mo)", "starting_structure": "a calculated one, made by putting other elements into a structure from the Materials Project or the Crystallography Open Database and relaxing it with the learned potential PET-OMat"}, "values": {"infrared_active_lines": 12, "strongest_line_cm-1": 614, "its_intensity_km_per_mol": 2102, "total_intensity_km_per_mol": 4731, "highest_polar_longitudinal_frequency_cm-1": 768, "lines": [{"frequency_cm-1": 66, "symmetry": "Eu (⊥ c)", "relative_intensity": 0, "raman_active": false, "kinetic_energy": "F 99%"}, {"frequency_cm-1": 68, "symmetry": "A1u", "relative_intensity": null, "raman_active": false, "kinetic_energy": "F 100%"}, {"frequency_cm-1": 83, "symmetry": "A2g", "relative_intensity": null, "raman_active": false, "kinetic_energy": "F 100%"}, {"frequency_cm-1": 96, "symmetry": "Eg", "relative_intensity": null, "raman_active": true, "kinetic_energy": "F 98%"}, {"frequency_cm-1": 208, "symmetry": "Eu (⊥ c)", "relative_intensity": 0, "raman_active": false, "kinetic_energy": "F 95%"}, {"frequency_cm-1": 218, "symmetry": "A1u", "relative_intensity": null, "raman_active": false, "kinetic_energy": "F 100%"}, {"frequency_cm-1": 240, "symmetry": "Eu (⊥ c)", "relative_intensity": 16, "raman_active": false, "kinetic_energy": "F 54%, Mo 46%"}, {"frequency_cm-1": 255, "symmetry": "Eg", "relative_intensity": null, "raman_active": true, "kinetic_energy": "F 99%"}, {"frequency_cm-1": 267, "symmetry": "A1g", "relative_intensity": null, "raman_active": true, "kinetic_energy": "F 94%"}, {"frequency_cm-1": 269, "symmetry": "A2u (∥ c)", "relative_intensity": 13, "raman_active": false, "kinetic_energy": "F 54%, Mo 45%"}, {"frequency_cm-1": 317, "symmetry": "A2u (∥ c)", "relative_intensity": 3, "raman_active": false, "kinetic_energy": "F 92%"}, {"frequency_cm-1": 323, "symmetry": "Eu (⊥ c)", "relative_intensity": 1, "raman_active": false, "kinetic_energy": "F 97%"}, {"frequency_cm-1": 384, "symmetry": "Eu (⊥ c)", "relative_intensity": 28, "raman_active": false, "kinetic_energy": "Al 54%, F 37%"}, {"frequency_cm-1": 412, "symmetry": "A2u (∥ c)", "relative_intensity": 7, "raman_active": false, "kinetic_energy": "Al 48%, F 34%, Mo 18%"}, {"frequency_cm-1": 462, "symmetry": "Eg", "relative_intensity": null, "raman_active": true, "kinetic_energy": "Al 69%, F 31%"}, {"frequency_cm-1": 476, "symmetry": "A1g", "relative_intensity": null, "raman_active": true, "kinetic_energy": "Al 73%, F 27%"}, {"frequency_cm-1": 489, "symmetry": "Eu (⊥ c)", "relative_intensity": 2, "raman_active": false, "kinetic_energy": "F 87%", "motion": "stretches Al–F"}, {"frequency_cm-1": 602, "symmetry": "Eg", "relative_intensity": null, "raman_active": true, "kinetic_energy": "F 72%, Al 28%", "motion": "stretches Al–F"}, {"frequency_cm-1": 610, "symmetry": "A2u (∥ c)", "relative_intensity": 55, "raman_active": false, "kinetic_energy": "F 75%, Al 23%", "motion": "stretches Al–F"}, {"frequency_cm-1": 614, "symmetry": "Eu (⊥ c)", "relative_intensity": 100, "raman_active": false, "kinetic_energy": "F 77%, Al 21%", "motion": "stretches Al–F"}, {"frequency_cm-1": 704, "symmetry": "A2u (∥ c)", "relative_intensity": 0, "raman_active": false, "kinetic_energy": "F 92%", "motion": "stretches Al–F"}, {"frequency_cm-1": 751, "symmetry": "A1g", "relative_intensity": null, "raman_active": true, "kinetic_energy": "F 79%, Al 21%", "motion": "stretches Al–F"}]}, "ground_state": {"method": "r²SCAN+U", "program": "dft", "energy_above_hull_meV_per_atom": 32, "magnetic_order": "antiferromagnetic"}, "notes_on_the_results": {"notes": ["The Born charges, as means over directions and each element's atoms, are 3.22 for Al, 3.21 for Mo and −1.07 for F. A line's dipole needn't follow from the mean Born charges, since their principal values run from −2.11 to −0.58 for F."]}, "run_times": {"this_property": ["r²SCAN+U finite-difference Γ-point phonons with their ground state (24 atoms, 36 k-points, spin-polarised): 5.3 min on 16 vCPUs (Intel Xeon).", "r²SCAN+U single point with Berry-phase polarisation, 22 runs (24 atoms, 60 k-points, spin-polarised): 8 to 52 s each on 16 vCPUs, summing to 7.6 min.", "HSE06 single point (24 atoms, 12 k-points, spin-polarised): 31 s on 16 vCPUs (Intel Xeon).", "HSE06 DFPT permittivity and Born charges with their ground state (24 atoms, 12 k-points, further k-points of its own for the field's response, spin-polarised): 6.3 min on 32 vCPUs (Intel Xeon).", "Together these used 6.9 vCPU-hours."]}}